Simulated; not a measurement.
{"formula": "Co2Pt3", "space_group": "I4/mmm", "property": "relaxed structure and formation energy", "method": {"name": "r²SCAN", "program": "our DFT code", "known_error": "On magnetic metals in our tests, it missed measured formation enthalpies by 0.08 eV per atom and volumes by 2% on average. Its competing phases and elements may have used one too. Put on one zero, their energies agreed within 0.13 meV per atom in nine of ten, but about one magnetic run in fifty ended in another state."}, "notes": ["A learned potential took the relaxation's first steps, and DFT finished it. No distortion of lower symmetry was looked for, except any that an order of spins or orbitals brings, so the crystal may be unstable against one.", "The values with spin–orbit coupling rest on a further run, with no atom moved and the spins started along c. All the others leave it out. In our tests on six compounds, our DFT code and VASP differed by 0.01 eV per atom on average in the coupling's effect on the formation energy.", "The hull is built from a list of measured and predicted phases of these elements, in the same method. Most of those were relaxed by a learned potential and then loosely by DFT, which in a few left the potential's cell as it was.", "In our tests the cohesive energies of 22 transition metals missed by 0.4 eV per atom on average, and a compound carries its elements' errors in proportion.", "The states at the Fermi level are averaged over about 0.1 eV.", "A label such as Pt1 counts that element's sites, in the structure's order.", "The formation energy is relative to ferromagnetic fcc Co (lower in r²SCAN than its usual form) and fcc Pt.", "Our list of phases has no other structure of this formula, so none was compared.", "r²SCAN puts the magnetic metals Cr, Fe and Co too low in energy beside many of their compounds, so one that has been made can seem unstable, most of all where that element is among its competing phases. In our tests, the formation energies of CoSb, Co₂P, Zr₂Co, HfCo₂, FeGe, FeSi and Cr₃Si lay about 0.1 to 0.2 eV per atom above measured ones, but those of Pt's alloys with Cr or Fe (CrPt₃, FePt, FePt₃ and Fe₃Pt) lay about as far below.", "r²SCAN can give a metal moments that are too large, or that the real one lacks, and can choose the wrong order."], "structure": {"cell": {"a": 2.699, "c": 18.881}, "sites": [["Co", "4e", 0, 0, 0.4016], ["Pt", "2a", 0, 0, 0], ["Pt", "4e", 0, 0, 0.1936]], "relaxed_in": "r²SCAN", "before_relaxation": {"source": "a calculated one from the Alexandria database", "space_group": "I4/mmm", "cell": {"a": 2.713, "c": 18.968}, "sites": [["Co", "4e", 0, 0, 0.4017], ["Pt", "2a", 0, 0, 0], ["Pt", "4e", 0, 0, 0.1932]]}}, "values": {"formation_energy_eV_per_atom": -0.145, "energy_above_hull_meV_per_atom": 1, "cohesive_energy_eV_per_atom": 5.44, "band_gap_eV": 0.0, "states_at_fermi_level_per_eV_per_atom": 0.68, "unenhanced_sommerfeld_coefficient_mJ_per_K2_per_mol_of_atoms": 1.61, "density_g_per_cm3": 16.98, "volume_Å3_per_atom": 13.75, "magnetic_order": "ferromagnetic", "kind_of_order_is_decided_in_this_method": true, "net_moment_μB_per_formula_unit": 5.28, "formation_energy_with_spin_orbit_eV_per_atom": -0.131, "band_gap_with_spin_orbit_eV": 0.0, "states_at_fermi_level_with_spin_orbit_per_eV_per_atom": 0.74, "dimensions_of_bonding": 3, "is_polar": false, "nearest_neighbours_Å": {"Co–Pt": 2.62}, "neighbours": {"Co": "8 Pt (4 at 2.62 and 4 at 2.66 Å) and 4 Co at 2.70 Å [cuboctahedron]", "Pt1": "8 Co at 2.66 Å and 4 Pt at 2.70 Å [cuboctahedron]", "Pt2": "4 Co at 2.62 Å and 8 Pt (4 at 2.70 and 4 at 2.86 Å) [cuboctahedron]"}, "lowest_mixture_of_other_formulas": [{"formula": "CoPt2", "space_group": "I4/mmm", "share_of_atoms": 0.84, "formation_energy_eV_per_atom": -0.152, "structure_is_from": "Alexandria"}, {"formula": "Co3Pt", "space_group": "P6_3/mmc", "share_of_atoms": 0.16, "formation_energy_eV_per_atom": -0.117, "structure_is_from": "the Materials Project"}], "energy_above_that_mixture_meV_per_atom": 1}, "notes_on_the_results": {"notes": ["The relaxed crystal is itself among the listed phases, one from Alexandria."]}, "run_times": {"relaxation_and_ground_state": ["The learned potential PET-OMat, first guess at the structure, which DFT may not use (5 atoms): 8 s on 4 vCPUs (Intel Xeon).", "Our DFT code, r²SCAN single point, 10 runs: from 5 s (5 atoms, 144 k-points, spin-polarised) to 19 s (5 atoms, 1,323 k-points, spin-polarised) on 4 vCPUs (AMD EPYC), summing to 1.8 min.", "Our DFT code, r²SCAN single point, 7 runs (spin-polarised): from 9 s to 21 s (both of those: 10 atoms, 400 k-points, light settings) on 16 vCPUs (AMD EPYC), summing to 1.7 min.", "Our DFT code, r²SCAN relaxation, 6 runs (spin-polarised): from 8 s (5 atoms, 675 k-points, 5 steps) to 17 s (10 atoms, 320 k-points, 10 steps) on 16 vCPUs (AMD EPYC), summing to 70 s.", "Our DFT code, r²SCAN single point (5 atoms, 675 k-points, spin-polarised, light settings): 16 s on 4 vCPUs (AMD EPYC).", "Our DFT code, r²SCAN single point with band energies (5 atoms, 1,600 k-points, bands at 292 k-points, spin-polarised): 15 s on 16 vCPUs (AMD EPYC).", "Our DFT code, r²SCAN single point with density of states (5 atoms, 288 k-points, 2,304-point k-mesh for the density of states, spin-polarised): 16 s on 4 vCPUs (AMD EPYC).", "Our DFT code, r²SCAN+SOC single point with density of states (5 atoms, 288 k-points, 2,304-point k-mesh for the density of states): 43 s on 16 vCPUs (AMD EPYC).", "Together these used 71 vCPU-minutes."]}}